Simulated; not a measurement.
{"formula": "VMnCAs", "space_group": "P-3m1", "property": "orbital make-up of the electronic states", "method": {"name": "r²SCAN, with Löwdin's projections of the states", "program": "our DFT code", "known_error": "In our tests on 61 crystals, our DFT code and VASP agreed within 0.05 eV on a centre and 1 point on a share nine times in ten, but another choice of orbitals often changes a share by 10 to 60% of itself, and typically moves a centre by 0.1 eV, or by 0.3 for an early metal's d and 0.7 for a metal's p."}, "notes": ["Our DFT code projects the states on free atoms' orbitals, made orthogonal by Löwdin's method, and our own script averages over energy, so counts and shares are approximate.", "A shell's centre is the mean energy of the middle 80% of its filled states, over all its element's atoms, and its marks are the means around their 10% and 90% points. Its count includes its share of the bonds, so a formally empty shell has one too.", "Energies are from the Fermi level, and states are counted down to −12 eV, or −17 for V 3d, C 2p, As 4s and As 4p. A shell may have gaps between its marks, so its centre is a mean and needn't be a level. Weight in a distant band can pull a mark far out, and the centre too.", "Densities of states are of both spins, and are converged to about 5%, except beside narrow peaks and in dips. Those at the Fermi level are averaged over about 0.1 eV, so beside a steep edge they take in its tail.", "The rest of the states lies in shells that aren't named, such as most elements' outer s, or in no orbital, as between the atoms. Most metals' empty p shells aren't projected on, so their neighbours' counts and shares take in part of that weight.", "The remaining notes are on the crystal's structure and ground state.", "r²SCAN can give a metal moments that are too large, or that the real one lacks, and can choose the wrong order."], "caution": "The crystal's structure or ground state is in some doubt; see the notes after the results.", "values": {"filled_shells": {"V 3d": {"electrons_per_atom": 3.9, "centre_eV": -2.78, "lower_mark_eV": -7.0, "upper_mark_eV": -0.5}, "Mn 3d": {"electrons_per_atom": 5.6, "centre_eV": -3.08, "lower_mark_eV": -5.5, "upper_mark_eV": -0.9}, "C 2p": {"electrons_per_atom": 3.4, "centre_eV": -4.44, "lower_mark_eV": -6.3, "upper_mark_eV": -2.0}, "As 4s": {"electrons_per_atom": 1.7, "centre_eV": -11.85, "lower_mark_eV": -13.8, "upper_mark_eV": -7.5}, "As 4p": {"electrons_per_atom": 3.7, "centre_eV": -4.21, "lower_mark_eV": -7.4, "upper_mark_eV": -1.2}}, "states_at_the_fermi_level_per_eV_per_atom": 0.35, "mean_states_per_eV_per_atom_in_ranges_from_the_fermi_level": {"−1.5 to 0 eV": 0.54, "−0.3 to 0 eV": 0.47, "0 to 0.3 eV": 0.34, "0 to 1.5 eV": 0.69}, "shares_at_the_fermi_level_percent": {"V 3d": 46, "Mn 3d": 31, "As 4p": 12, "C 2p": 6, "As 4s": 2, "the rest": 4}, "states_at_the_fermi_level_per_eV_per_atom_of_its_element": {"V 3d": 0.64, "Mn 3d": 0.43, "C 2p": 0.081, "As 4s": 0.022, "As 4p": 0.16}}, "structure": {"cell": {"a": 3.105, "c": 11.349}, "sites": [["V", "2d", "1/3", "2/3", 0.0921], ["Mn", "2d", "1/3", "2/3", 0.4076], ["C", "1a", 0, 0, 0], ["C", "1b", 0, 0, 0.5], ["As", "2d", "1/3", "2/3", 0.7506]], "relaxed_in": "r²SCAN", "starting_structure": "a calculated one from the Open Quantum Materials Database"}, "ground_state": {"method": "r²SCAN", "program": "our DFT code", "energy_above_hull_meV_per_atom": 192, "magnetic_order": "antiferromagnetic"}, "notes_on_the_results": {"notes": ["Within 1.5 eV of the Fermi level the density of states, per eV and atom and averaged over about 0.1 eV, is highest (1.12) at +1.25 eV. Within 1.5 eV of the Fermi level it is lowest (0.32) at +0.10 eV.", "The remaining notes are on the crystal's structure and ground state.", "In its magnetic order, a distortion shifts atoms by up to 0.01 Å, which is averaged out in the structure that is given."]}, "run_times": {"this_property": ["Our DFT code, r²SCAN single point with density of states (16 atoms, 1,008 k-points, 5,733-point k-mesh for the density of states, spin-polarised): 3.3 min on 16 vCPUs (AMD EPYC)."]}}